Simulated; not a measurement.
{"formula": "AgZn2AlTe4", "space_group": "I-42m", "property": "point defect", "of": {"defect": "Ag vacancy"}, "method": {"name": "DD-RSH-CAM supercell at one k-point, with the atoms held where r²SCAN+rVV10 left them after a search in PBEsol, and corrected for its size", "program": "VASP 6.6.1, with our DFT code for the band gap and the permittivities, and pydefect 0.10.1 for the correction", "known_error": "This sort of defect wasn't checked systematically, but donors' levels deeper than 0.1 eV were 0.4 eV from measured ones on average, and anion vacancies' 0.2 eV."}, "notes": ["Charges from +1 to −1 were calculated, in a supercell of 48 atoms whose images lie 11.5 Å apart. There, at one mean-value k-point, away from Γ, VASP relaxed six defect structures with PBEsol, and then, with r²SCAN+rVV10, the best at each charge that the defect held. A relaxation stops, often at its first step in the second functional, once it is predicted to gain under 4 meV more in the first or 8 meV in the second, and that gain is counted. One that runs out of steps may have up to 50 meV left. The size correction (after Kumagai and Oba) uses a static permittivity of 10.0 to 10.1 by axis.", "A shallow level's depth isn't the hybrid's own, since the model takes its mass and permittivity from the study in r²SCAN.", "The remaining notes are on the crystal's structure and ground state.", "r²SCAN+rVV10 puts Cu's and Ag's filled d levels too high, so such a compound's gap is typically 0.6 to 1.1 eV too narrow, and can close.", "With spin–orbit coupling a gap in r²SCAN+rVV10 is usually too narrow, so it needn't be nearer the real one than the gap without."], "caution": "Some of these results are doubtful; see the notes after them.", "values": {"host_band_gap_eV": 2.51, "stable_charges": [0, -1], "transition_levels": [{"charges": "0/-1", "above_valence_band_eV": 0.05, "below_conduction_band_eV": 2.45, "kind": "shallow acceptor"}]}, "structure": {"cell": {"a": 6.202, "c": 12.129}, "sites": [["Ag", "2a", 0, 0, 0], ["Zn", "4d", 0, 0.5, 0.25], ["Al", "2b", 0, 0, 0.5], ["Te", "8i", 0.2406, 0.2406, 0.3719]], "relaxed_in": "r²SCAN+rVV10", "starting_structure": "a calculated one, made by putting other elements into a structure from the Materials Project or the Crystallography Open Database and relaxing it with the learned potential PET-OMat"}, "ground_state": {"method": "r²SCAN+rVV10", "program": "our DFT code", "energy_above_hull_meV_per_atom": 5, "magnetic_order": "none"}, "notes_on_the_results": {"notes": ["VASP then ran DD-RSH-CAM on two of the defect's structures and on the perfect cell, with the atoms held. Those are the states that were stable in r²SCAN or might become so, and the hybrid hasn't tested any other charge. The valence-band top is the perfect cell's highest level, moved by r²SCAN's step from its k-point to the true top, and the gap of 2.5 eV is DD-RSH-CAM's by our DFT code. These values leave out spin–orbit coupling, which narrows the ground state's gap by 0.22 eV. DD-RSH-CAM's share of exact exchange falls from 100% at short range to 13% at long range, which is the inverse of the crystal's electronic permittivity, and is half way between at 0.4 Å.", "As the Fermi level rises through the gap, the defect's charge goes from 0 to −1. (0/−1) is shallow: no deeper state of its hole was found, and a hydrogen-like model with a calculated band mass of 0.39 free-electron masses binds it by roughly 0.052 eV. No positive state was found to be stable in the gap.", "Counting from the valence-band top, the study from r²SCAN+rVV10's energies, in HSE06's gap of 2.1 eV, has (0/−1) shallow, about 0.052 eV from the valence-band top by a hydrogen-like model.", "At a charge of −1, its 4 nearest Te (at first 2.76 Å away) move about 0.2 Å inwards.", "In DD-RSH-CAM some of the charge is in a band at a charge of 0, so that state is left out.", "These further numbers aren't settled. A state at a charge of 0 isn't counted, since some of the charge is in a band. If it is counted, then by DD-RSH-CAM's own states, at 0 and −1, (0/−1) lies 0.20 eV above the valence-band top. The energy of so spread a hole depends on the cell. At its one k-point, the perfect crystal's highest filled level lies 0.17 eV below the valence-band top, and the hole gains up to 0.21 eV by exchange with itself."]}, "run_times": {"this_property": ["Our DFT code, r²SCAN DFPT permittivity and Born charges with their ground state (8 atoms, 75 k-points, 7×7×7 k-mesh for the density and further k-points of its own for the field's response): 39 s on 16 vCPUs (AMD EPYC).", "Our DFT code, RPA@r²SCAN dielectric matrix at one q-point with its ground state (8 atoms, 4 k-points, 973 empty bands, 150 eV screening cutoff): 31 s on 16 vCPUs (AMD EPYC).", "Our DFT code, DD-RSH-CAM single point (8 atoms, 75 k-points): 55 s on 16 vCPUs (AMD EPYC).", "Our DFT code, DD-RSH-CAM's screened stand-in single point with band energies (8 atoms, 75 k-points, bands at 2 k-points): 93 s on 16 vCPUs (AMD EPYC).", "Our DFT code, r²SCAN single point, 2 runs (8 atoms): 8 s (36 k-points) and 14 s (200 k-points) on 4 vCPUs (Intel Xeon 6975P-C).", "Our DFT code, r²SCAN single point with band energies, 3 runs (8 atoms): from 8 s (36 k-points, bands at 13 k-points) to 22 s (36 k-points, bands at 49 k-points) on 4 vCPUs, summing to 38 s.", "Our DFT code, HSE06 single point with band energies (8 atoms, 75 k-points, bands at 2 k-points): 61 s on 16 vCPUs (Intel Xeon).", "Our DFT code, r²SCAN DFPT Γ-point phonons, permittivity and Born charges with their ground state (8 atoms, 75 k-points, 7×7×7 k-mesh for the density and further k-points of its own for the field's response): 3.4 min on 4 vCPUs (Intel Xeon 6975P-C).", "pydefect, finite-size charge corrections, 6 runs: 2 to 3 s each on 4 vCPUs, summing to 13 s.", "Its runs, timed or not, include those on the perfect crystal, and the semilocal search for the defect's structures."]}}